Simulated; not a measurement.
{"formula": "Cu2ZnSiTeS3", "space_group": "Cm", "property": "refractive index and optical absorption", "method": {"name": "r²SCAN by independent particles, moved to HSE06's gap, without excitons, local fields, phonons or spin–orbit coupling", "program": "dft", "known_error": "In our tests on 54 crystals with direct gaps over 1.2 eV, it missed the refractive index measured below the gap by 3% on average, while Abbe numbers were about a quarter too high, and absorption near the edge was often only half the measured."}, "notes": ["If p, d or f levels of Te form a band edge, spin–orbit coupling mixes them, which can brighten a weak or forbidden transition, though not one that parity forbids, and can shrink the spread between polarisations.", "The onsets share the error of HSE06's gap. In our tests on 80 compounds of Cu or Ag, HSE06 missed the measured gap by 0.35 eV on average, and was usually too narrow.", "The remaining notes are on the crystal's structure and ground state.", "r²SCAN puts Cu's and Ag's filled d levels too high, so such a compound's gap is typically 0.6 to 1.1 eV too narrow, and can close."], "caution": "Some of these results are doubtful; see the notes after them.", "values": {"refractive_index_at_long_wavelengths": 2.67, "electronic_permittivity": 7.15, "refractive_index_at_589_nm": 2.94, "refractive_index_at_589_nm_by_polarisation": {"along b": 2.84, "at 24° from c": 2.94, "at 59° from a": 3.03}, "birefringence_at_long_wavelengths": 0.126, "birefringence_at_589_nm": 0.196, "abbe_number": null, "onset_of_direct_absorption_at_1_per_μm_eV": 2.15, "onset_above_band_gap_eV": 0.3, "onset_of_direct_absorption_at_10_per_μm_eV": 3.15, "direct_absorption_at_589_nm_per_μm": 0.73, "efficiency_of_an_ideal_solar_cell_0.5_μm_thick_by_direct_absorption_percent": 17.4}, "structure": {"cell": {"a": 7.723, "b": 7.565, "c": 6.612, "beta": 124.77}, "sites": [["Cu", "4b", 0, 0.2187, 0], ["Zn", "2a", 0.4912, 0, 0.46], ["Si", "2a", 0.9632, 0, 0.4617], ["Te", "2a", 0.3554, 0, 0.7403], ["S", "2a", 0.8618, 0, 0.7052], ["S", "4b", 0.3581, 0.2681, 0.2246]], "relaxed_in": "r²SCAN", "starting_structure": "a calculated one from the Open Quantum Materials Database"}, "ground_state": {"method": "r²SCAN", "program": "dft", "energy_above_hull_meV_per_atom": 50, "magnetic_order": "none"}, "notes_on_the_results": {"notes": ["Every transition is moved up by 0.70 eV, which makes the least direct gap 1.90 eV, as in HSE06. The band gap in HSE06 is 1.85 eV, and without phonons nothing is absorbed between the two.", "The transition across r²SCAN's least direct gap, at Γ, is weak: its Kane energy 2|p|²/m is 0.63 eV, as a mean over polarisations. The first transition at that point whose mean Kane energy is 1 eV or more lies 0.19 eV higher.", "Some polarisation reaches 1 per μm at 1.96 eV, and at 2.38 eV all of them do, a spread of 0.42 eV. The first polarisation lies along b and the last at 17° from c, 90° apart.", "Up to 9 eV, the mean ε₂, smoothed, has peaks of 9.4 at 4.7 eV and 9.3 at 6.1 eV.", "Light of 589 nm lies above the direct gap, so the index there is the real part of a complex one, which we haven't tested and which can change fast with the wavelength. The mean index rises by 0.1800 from 656 to 486 nm, for an Abbe number of 10.8, which doesn't count, since the crystal absorbs at or near those wavelengths.", "Sunlight (AM1.5G) offers 18.3 mA/cm² above the band gap of 1.85 eV, of which a film 500 nm thick on a mirror, with no reflection at its front, absorbs 12.3 by direct transitions. With only the radiative loss of a perfect absorber with that gap, a film's efficiency would be 17.4%."]}, "run_times": {"this_property": ["HSE06 single point with band energies (8 atoms, 100 k-points, bands at 3 k-points): 32 s on 16 vCPUs (AMD EPYC).", "r²SCAN single point with independent-particle optics, 2 runs (8 atoms, 5×5×5 k-mesh): 22 s (1 k-point for the optics, 12 empty bands) and 6.3 min (32 empty bands) on 4 vCPUs (AMD EPYC).", "Together these used 35 vCPU-minutes."]}}